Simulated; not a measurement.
{"formula": "HgCdF6", "space_group": "R-3", "property": "band gap", "method": {"name": "HSE06, without phonons or spin–orbit coupling, but for the values that name the coupling", "program": "dft", "known_error": "We have no test on such magnets, and in our tests on 44 magnetic insulators of 3d metals HSE06 missed the measured gap by 0.7 eV on average."}, "notes": ["Whether the gap is direct is judged in the zone of the magnetic cell, which is twice as large as the crystal's primitive cell and folds its bands.", "That is with the moments along c, and is only an estimate, since a magnet's band edges may be other states in the two methods.", "The remaining notes are on the crystal's structure and ground state.", "r²SCAN can choose the wrong magnetic order, or give one to a crystal that really has none."], "values": {"band_gap_eV": 2.18, "gap_type": "direct", "least_direct_gap_eV": 2.18, "band_gap_with_spin_orbit_eV": 2.14, "sizes_of_the_largest_moments_within_atomic_spheres_μB": {"Hg": 0.6, "F": 0.23}}, "structure": {"cell": {"a": 5.186, "c": 15.294}, "sites": [["Hg", "3a", 0, 0, 0], ["Cd", "3b", 0, 0, 0.5], ["F", "18f", -0.0062, 0.319, 0.0811]], "relaxed_in": "r²SCAN", "starting_structure": "a calculated one from the Alexandria database"}, "ground_state": {"method": "r²SCAN", "program": "dft", "energy_above_hull_meV_per_atom": 89, "band_gap_eV": 0.93, "band_gap_with_spin_orbit_eV": 0.89, "magnetic_order": "antiferromagnetic"}, "notes_on_the_results": {"notes": ["The gap with spin–orbit coupling is HSE06's, less the 0.04 eV that the coupling takes from the gap in r²SCAN on this structure."]}, "run_times": {"this_property": ["HSE06 single point (16 atoms, 32 k-points, spin-polarised): 24 s on 16 vCPUs (Intel Xeon)."]}}